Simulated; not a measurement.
{"formula": "Sr3Ti2O7", "space_group": "I4/mmm", "property": "electric field gradients and quadrupole couplings", "method": {"name": "r²SCAN", "program": "dft", "known_error": "In our tests on 74 crystals, 83 quadrupole couplings of various elements lay typically 10% from the measured ones, and within 25% four times in five, though small ones can be far off."}, "notes": ["The gradients are for atoms at rest. Vzz is the tensor's principal value of largest size. A coupling is the size of eQVzz/h, for the isotope's tabulated quadrupole moment Q (Stone, IAEA, INDC(NDS)-0833, 2021). A site's number counts its element's sites in the structure's order.", "The remaining notes are on the crystal's structure and ground state.", "The gap in r²SCAN is typically 20 to 30% too narrow, by our tests."], "values": {"sites": {"Sr1": {"Vzz_1e21_V_per_m2": 1.28, "asymmetry": 0.0, "isotope": "87Sr", "quadrupole_coupling_size_MHz": 9.48, "highest_NQR_line_MHz": 1.58}, "Sr2": {"Vzz_1e21_V_per_m2": -4.53, "asymmetry": 0.0, "isotope": "87Sr", "quadrupole_coupling_size_MHz": 33.4, "highest_NQR_line_MHz": 5.57}, "Ti": {"Vzz_1e21_V_per_m2": -0.62, "asymmetry": 0.0, "Vzz_axis": "along c (towards a neighbouring O)", "isotope": "49Ti", "quadrupole_coupling_size_MHz": 3.69, "highest_NQR_line_MHz": 0.791}, "O1": {"Vzz_1e21_V_per_m2": 1.6, "asymmetry": 0.0, "isotope": "17O", "quadrupole_coupling_size_MHz": 0.988, "highest_NQR_line_MHz": 0.296}, "O2": {"Vzz_1e21_V_per_m2": -0.54, "asymmetry": 0.0, "isotope": "17O", "quadrupole_coupling_size_MHz": 0.331, "highest_NQR_line_MHz": 0.099}, "O3": {"Vzz_1e21_V_per_m2": 1.56, "asymmetry": 0.55, "isotope": "17O", "quadrupole_coupling_size_MHz": 0.968, "highest_NQR_line_MHz": 0.276}}}, "structure": {"cell": {"a": 3.903, "c": 20.343}, "sites": [["Sr", "2a", 0, 0, 0], ["Sr", "4e", 0, 0, 0.1843], ["Ti", "4e", 0, 0, 0.4024], ["O", "2b", 0, 0, 0.5], ["O", "4e", 0, 0, 0.3065], ["O", "8g", 0, 0.5, 0.0961]], "relaxed_in": "r²SCAN", "starting_structure": "a measured one from the Crystallography Open Database"}, "ground_state": {"method": "r²SCAN", "program": "dft", "energy_above_hull_meV_per_atom": 0, "magnetic_order": "none"}, "run_times": {"this_property": ["r²SCAN single point with electric field gradients (12 atoms, 256 k-points): 5 s on 4 vCPUs (AMD EPYC)."]}}